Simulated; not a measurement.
{"formula": "Ag2I2Cl5", "space_group": "C2/m", "property": "orbital make-up of the electronic states", "method": {"name": "r²SCAN+rVV10, with Löwdin's projections of the states", "program": "our DFT code", "known_error": "In our tests on 61 crystals, our DFT code and VASP agreed within 0.05 eV on a centre and 1 point on a share nine times in ten, but another choice of orbitals often changes a share by 10 to 60% of itself, and typically moves a centre by 0.1 eV, or by 0.3 for an early metal's d and 0.7 for a metal's p."}, "notes": ["Our DFT code projects the states on free atoms' orbitals, made orthogonal by Löwdin's method, and our own script averages over energy, so counts and shares are approximate.", "A shell's centre is the mean energy of the middle 80% of its filled states, over all its element's atoms, and its marks are the means around their 10% and 90% points. Its count includes its share of the bonds, so a formally empty shell has one too.", "Energies are from the Fermi level, and states are counted down to −12 eV, or −17 for I 5p and Cl 3p. A shell may have gaps between its marks, so its centre is a mean and needn't be a level. Weight in a distant band can pull a mark far out, and the centre too.", "Densities of states are of both spins, and are converged to about 5%, except beside narrow peaks and in dips. Those at the Fermi level are averaged over about 0.1 eV, so beside a steep edge they take in its tail.", "The rest of the states lies in shells that aren't named, such as most elements' outer s, or in no orbital, as between the atoms. Most metals' empty p shells aren't projected on, so their neighbours' counts and shares take in part of that weight.", "These states are calculated without spin–orbit coupling, which would split I 5p."], "caution": "The crystal's structure or ground state is in some doubt; see the notes after the results.", "structure": {"cell": {"a": 14.93, "b": 5.074, "c": 10.058, "beta": 131.28}, "sites": [["Ag", "4i", 0.1331, 0, 0.3925], ["I", "4i", 0.1145, 0, 0.8698], ["Cl", "2a", 0, 0, 0], ["Cl", "4i", 0.1989, 0, 0.7311], ["Cl", "4i", 0.3576, 0, 0.5935]], "relaxed_in": "r²SCAN+rVV10", "starting_structure": "a calculated one from the Alexandria database"}, "values": {"filled_shells": {"Ag 4d": {"electrons_per_atom": 9.7, "centre_eV": -3.2, "lower_mark_eV": -4.8, "upper_mark_eV": -1.5}, "I 5p": {"electrons_per_atom": 4.6, "centre_eV": -2.74, "lower_mark_eV": -6.0, "upper_mark_eV": -0.7}, "Cl 3p": {"electrons_per_atom": 5.4, "centre_eV": -2.9, "lower_mark_eV": -5.3, "upper_mark_eV": -1.2}}, "states_at_the_fermi_level_per_eV_per_atom": 0.39, "mean_states_per_eV_per_atom_in_ranges_from_the_fermi_level": {"−1.5 to 0 eV": 0.66, "−0.3 to 0 eV": 0.31, "0 to 0.3 eV": 0.37, "0 to 1.5 eV": 0.22}, "shares_at_the_fermi_level_percent": {"Cl 3p": 41, "Ag 4d": 32, "I 5p": 26, "the rest": 2}, "states_at_the_fermi_level_per_eV_per_atom_of_its_element": {"Ag 4d": 0.55, "I 5p": 0.45, "Cl 3p": 0.29}}, "ground_state": {"method": "r²SCAN+rVV10", "program": "our DFT code", "energy_above_hull_meV_per_atom": 92, "magnetic_order": "none"}, "notes_on_the_results": {"notes": ["Within 1.5 eV of the Fermi level the density of states, per eV and atom and averaged over about 0.1 eV, is highest (1.26) at −1.00 eV. It stays above half of that from −1.28 to −0.63 eV. Unaveraged, it is under 0.002, as in a gap or a very light band, from about +0.23 to +1.13 eV.", "The remaining notes are on the crystal's structure and ground state.", "By the formula's charges, there are holes on its Ag or its anions, which r²SCAN+rVV10 may spread too far. So the real crystal may have moments or a gap, as most other salts with such holes do in our calculations."]}, "run_times": {"this_property": ["Our DFT code, r²SCAN+rVV10 single point with density of states (9 atoms, 8×8×8 k-mesh, 15×15×15 k-mesh for the density of states): 2.8 min on 16 vCPUs (Intel Xeon)."]}}